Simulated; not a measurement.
{"series": "Mo(CH3C(O)CHC(CH2)O)(acac)* (acac is acetylacetonate, C5H7O2), on the clean faces of conductors", "what_changes": "the face", "about": "These values are gathered from the members' own records, and the series may have further members that aren't given here. A pair of members is compared in the methods that have both. The methods disagree on it if two put it in opposite orders, each by more than any stated margin, and it's otherwise too close to tell if one is within that margin. Signs are counted likewise. A percentage is null where the mean size is within the margin. Agreement between methods doesn't show that they're right.", "quantities": [{"quantity": "the energy of Mo(solid) + 10 CH4(g) + 4 H2O(g) → Mo(CH3C(O)CHC(CH2)O)(acac)* + 17.5 H2(g), in eV", "methods_and_checks": ["Plane-wave PAW DFT. rev-vdW-DF2 made the structures and vibrations, from starts that learned potentials proposed, and r²SCAN+rVV10, optB88-vdW and RPBE are single points on those structures. optB88-vdW is close kin to rev-vdW-DF2, so their agreement shows little, and RPBE has no dispersion, so it binds large fragments too weakly. A star marks what is adsorbed. Each fragment is alone in its cell on a clean face, where a film that grows is crowded and rough. Energies are electronic, with no zero-point energy unless they say so. Against 9 binding energies of H, O and small molecules on Ru, Rh and Ir, derived from measurements, the mean absolute error was 0.33 eV (29% of the mean size) in rev-vdW-DF2, 0.49 (43%) in r²SCAN+rVV10, 0.33 (29%) in optB88-vdW and 0.29 (25%) in RPBE. In rev-vdW-DF2, all of them were too strong. RPBE's error is mostly that of NH₃ and two alkanes, which it binds too weakly or not at all. In rev-vdW-DF2, 7 differences between them of over 0.2 eV (0.61 on average) were 25% off, and 100% had the right sign. So rev-vdW-DF2 missed our pass mark (0.2 eV and 25%, with differences under 50% off and 85% right in sign). Trends between faces are barely tested. No measured case had a halogen, a precursor or a large ligand, or was on Mo or a compound. In all 26 whole reactions that were checked against tabulated enthalpies (of metal halides, carbonyls and RuO₄), all four methods put the way from the gaseous precursor to the film too far uphill, by a mean 1.6 to 1.9 eV a molecule (47% to 57% of the mean size). Their spread doesn't show this error, and how it's shared among the steps is unknown."], "members": [{"member": "Mo(111)", "rev-vdW-DF2": 5.28, "r²SCAN+rVV10": 6.05, "optB88-vdW": 5.08, "RPBE": 10.28}, {"member": "Mo(321)", "rev-vdW-DF2": 5.06, "r²SCAN+rVV10": 5.85, "optB88-vdW": 4.9, "RPBE": 10.52}], "agreement": {"margin": 0.05, "all methods but RPBE": {"on_each_member's_sign": {"agree": 2, "disagree": 0}, "on_each_pair's_order": {"agree": 1, "disagree": 0}}, "all methods": {"on_each_member's_sign": {"agree": 2, "disagree": 0}, "on_each_pair's_order": {"agree": 0, "disagree": 1}}, "r²SCAN+rVV10 against rev-vdW-DF2": {"on_each_member's_sign": {"agree": 2, "disagree": 0}, "on_each_pair's_order": {"agree": 1, "disagree": 0}, "mean_difference": 0.78, "mean_absolute_difference_as_percent_of_the_mean_size": 15.1, "mean_absolute_difference_in_changes_between_members_as_percent_of_their_mean_size": 9.1}, "optB88-vdW against rev-vdW-DF2": {"on_each_member's_sign": {"agree": 2, "disagree": 0}, "on_each_pair's_order": {"agree": 1, "disagree": 0}, "mean_difference": -0.18, "mean_absolute_difference_as_percent_of_the_mean_size": 3.5, "mean_absolute_difference_in_changes_between_members_as_percent_of_their_mean_size": 18.2}, "RPBE against rev-vdW-DF2": {"on_each_member's_sign": {"agree": 2, "disagree": 0}, "on_each_pair's_order": {"agree": 0, "disagree": 1}, "mean_difference": 5.23, "mean_absolute_difference_as_percent_of_the_mean_size": 101.2, "mean_absolute_difference_in_changes_between_members_as_percent_of_their_mean_size": 209.1}}}]}